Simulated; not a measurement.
{"material": "amorphous Si₉₄Y₆ oxynitride with 35% N", "nominal_atomic_percent": {"N": 21.92, "O": 40.72, "Si": 35.12, "Y": 2.24}, "how_its_cells_were_made": "The learned potential PET-MAD-S 1.6 cooled 6 melts of about 101 atoms (starting temperature 4000 to 4500 K) at 87 to 99 K/ps, with its pressure corrected to DFT's, to 45% of their starting temperature, and then to 300 K in a few ps. VASP, in r²SCAN+rVV10 without spin, then relaxed each glass's atoms and volume at 0 K. Springs kept the hot anions from pairing. So fast a quench leaves more disorder than a real glass has, and the composition may really crystallise or unmix.", "cell": "Number 6 of 6. One cell's values scatter about the glass's.", "atoms_in_the_cell": {"N": 22, "O": 40, "Si": 35, "Y": 2}, "structure": {"method": "A learned potential's quench, last relaxed in r²SCAN+rVV10 by our DFT code.", "cubic_cell_side_angstrom": 10.719, "positions_angstrom": {"N": [[0.43, 8.33, 2.12], [8.79, 8.2, 0.54], [6.47, 0.08, 7.68], [7.99, 1.92, 8.68], [3.46, 0.88, 8.39], [7.35, 1.83, 5.66], [7.37, 8.93, 5.9], [6.38, 8.03, 1.81], [1.2, 5.95, 3.04], [10.57, 5.89, 0.55], [10.29, 5.1, 5.35], [2.75, 2.36, 10.21], [0.65, 1.0, 9.09], [7.53, 4.4, 4.59], [3.05, 7.89, 3.68], [3.44, 7.89, 9.21], [3.9, 3.87, 8.63], [1.68, 0.74, 6.28], [8.96, 1.7, 0.41], [6.45, 6.77, 4.26], [7.22, 2.53, 2.53], [6.97, 10.13, 10.26]], "O": [[1.27, 1.7, 3.66], [4.17, 5.49, 4.52], [5.22, 9.33, 4.24], [10.58, 7.54, 4.65], [9.72, 10.15, 10.06], [7.35, 3.78, 0.01], [8.26, 8.7, 8.43], [2.44, 10.05, 10.41], [5.52, 2.51, 7.4], [1.42, 4.94, 9.4], [4.55, 5.99, 2.07], [5.69, 8.36, 8.12], [3.31, 9.4, 6.94], [7.03, 5.29, 2.07], [5.33, 2.99, 4.31], [4.12, 9.87, 1.92], [1.36, 3.06, 7.73], [3.22, 3.7, 3.08], [8.75, 8.39, 3.23], [5.69, 5.02, 6.66], [9.94, 1.63, 6.76], [0.63, 8.08, 10.08], [9.59, 1.52, 2.98], [2.0, 6.36, 5.69], [0.3, 3.54, 1.98], [5.04, 3.69, 1.18], [2.45, 4.84, 0.98], [9.98, 5.87, 8.21], [4.31, 7.31, 6.29], [2.8, 10.45, 4.15], [2.64, 7.69, 0.97], [0.62, 0.99, 1.08], [4.54, 0.75, 5.86], [9.8, 3.78, 9.72], [7.87, 10.47, 2.12], [8.66, 3.86, 7.15], [3.5, 3.56, 5.97], [5.56, 1.64, 9.93], [0.14, 10.1, 4.26], [8.08, 6.22, 6.32]], "Si": [[3.28, 0.28, 6.82], [0.32, 1.95, 2.39], [1.41, 0.39, 4.62], [3.41, 6.83, 5.04], [0.95, 4.98, 1.63], [2.24, 3.6, 9.02], [2.22, 8.39, 10.21], [6.01, 6.55, 2.52], [7.86, 8.84, 1.86], [4.64, 3.86, 7.13], [6.97, 2.87, 4.28], [3.81, 4.54, 1.79], [10.34, 8.74, 3.58], [6.34, 8.39, 4.84], [8.49, 2.89, 10.01], [2.26, 0.78, 9.65], [5.97, 1.18, 6.5], [6.99, 9.16, 7.47], [4.11, 8.21, 7.71], [10.42, 7.66, 0.66], [10.56, 5.2, 9.59], [6.65, 3.77, 1.46], [4.22, 2.23, 9.22], [8.33, 1.32, 1.97], [4.0, 3.88, 4.47], [8.39, 9.26, 9.94], [6.78, 0.75, 9.22], [1.94, 7.49, 2.44], [10.34, 0.82, 10.48], [6.78, 5.52, 5.57], [0.73, 6.12, 4.76], [9.37, 5.27, 6.77], [3.82, 9.46, 3.41], [8.47, 2.27, 7.02], [0.69, 1.59, 7.45]], "Y": [[8.83, 5.91, 3.72], [5.01, 9.04, 0.18]]}}, "density": {"method": "The volume that VASP's r²SCAN+rVV10 gave after the learned potential's quench.", "known_error": "It was 4% from the measured density (root mean square) in 45 oxide glasses and dense films.", "g_per_cm3": 2.84}, "thermal_conductivity": {"method": "Calculated by the harmonic theory of Allen and Feldman, in r²SCAN+rVV10 without spin, by our plane-wave PAW DFT code. That relaxed the cell's atoms again at its volume, to 0.003 eV/Å, and found its force constants by perturbation theory, at 500 eV and Γ. They were interpolated to 4×4×4 wavevectors, with the long-ranged forces of the Born charges. A mode's diffusivity sums its couplings to the others by the heat flux, and we gave that sum's delta function a Gaussian's standard deviation of 1.7 meV, which is four spacings of the lower half of the modes. The modes have Bose–Einstein statistics, and the structure is frozen at every temperature. Anharmonicity, the long free paths of sound waves, any electrons' heat and a film's interfaces are left out.", "known_error": "It usually reads low, and it failed its check on films. For about 55 bulk oxide glasses at room temperature, it gave a median 0.8 of the measured value, and 0.65 to 1.1 for eight in ten. About a quarter of those were measured as diffusivities, which we multiplied by our own heat capacities. For 19 oxide and nitride films the median was 0.8 too, but that range was 0.5 to 1.6, and it predicted the changes between one laboratory's films no better than assuming none. In–Zn and In–Ga–Zn oxides read 0.45 to 0.75, and no oxide of Hf or Zr could be checked. Other temperatures are nearly unchecked, and the cold values can be much lower still, as Si₃N₄'s was at 100 K.", "at_300_k_w_per_m_k": 0.997, "along_x_y_and_z_at_300_k_w_per_m_k": [1.09, 0.914, 0.992], "by_temperature_w_per_m_k": {"100 K": 0.408, "150 K": 0.622, "200 K": 0.782, "250 K": 0.904, "300 K": 0.997, "400 K": 1.13, "500 K": 1.21, "600 K": 1.26}}, "dielectric_response": {"method": "Perturbation theory in r²SCAN+rVV10 by our DFT code, on a shifted 2×2×2 mesh, with the ions' part from the harmonic modes at Γ. One soft mode can dominate that part in a cell.", "known_error": "These weren't themselves checked against measurements. In 356 oxide cells both constants were a median 2% above those of a method in VASP, whose static constant erred by about 25% against measured oxides. That one was 1.6 to 1.8 times too high for five of nine films with much La or Zr, and only 0.4 to 0.6 of the four highest measured constants, those of Nb₂O₅, SrTa₂O₆, LaLuO₃ and a bismuth borate.", "electronic_dielectric_constant": 2.98, "static_dielectric_constant": 6.76, "mean_born_charges_e": {"N": -2.14, "O": -1.82, "Si": 3.23, "Y": 3.49}}, "run_times": ["r²SCAN+rVV10 relaxation, perturbation theory with a field and Allen–Feldman sums in our DFT code (99 atoms): 394 s on 16 vCPUs (AMD EPYC)."]}